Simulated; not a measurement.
{"material": "amorphous La₀.₈Sm₀.₂O₁.₅ on 4H-SiC", "family": "amorphous insulators on GaN and silicon carbide", "design": {"channel": "4H-SiC", "host": "La", "guest": "Sm", "share": 0.2, "nitrogen": 0}, "what": "one cell of amorphous La₀.₈Sm₀.₂O₁.₅", "formula": "La29Sm7O54", "method": "Quenched from the melt with the learned potential PET-MAD, which also gave the vibrations, and relaxed with its cell in r²SCAN (our DFT code). The gap with vibrations is from one snapshot, so its difference from the gap at rest is noisy. A gap is at Γ. It passes over one filled level for every 20 anions, and up to as many empty ones that are spread over fewer than ten atoms. The optical permittivity is from r²SCAN in VASP.", "check_against_measurements": {"summary": "Barriers for holes were compared with 18 photoemission values from three groups, mostly of simple oxides on GaN. A change of insulator within one group's values was 0.63 eV off, against 1.03 eV for predicting no change, but among the metal oxides alone it was hardly better than predicting no change. Barriers for electrons failed the same check (1.6 eV off, no better than no change), and oxynitrides, the interface's own dipole and the other properties are unchecked.", "properties": {"barrier for holes": {"bar": "missed, with an error in a change of 0.63 eV, where 0.5 was allowed and predicting no change gives 1.03", "least_change_taken_as_resolved": "0.65 eV"}}, "failed": {"barrier for electrons": "an error in a change of 1.63 eV, against a bar of 0.50 and 1.60 for predicting no change"}}, "known_limit": "Against 12 measured cases on GaN and SiC, ten of this method's conduction edges were within about 0.8 eV, as often high as low. MgO's was about 3 eV too low, and that of an oxide of Al and Ti 1.5 eV too high. So a change in the barrier for electrons between insulators was no better than predicting none. Where our DFT code holds a lanthanide's 4f shell in the core, it uses pslibrary's PAW files with an added f projector. That projector was set by agreement with VASP, so a repeat in VASP isn't wholly independent.", "caveats": ["The learned potential treated Sm as Y. DFT has Sm with its 4f shell in the core, so the edges leave out any 4f levels.", "By our own rule, a cell is partly crystallised if its cations' strongest Bragg peak is over half a perfect crystal's. Glassy ones have 0.15 to 0.4 of it, and some lie between.", "The hybrid's gaps of these glasses can miss those of real films by about 2 eV either way. Silica's is 9.9 eV against a measured 8.9 (Afanas'ev and Stesmans, 2000), and MgO's barriers on GaN are 2.3 eV for holes and 0.1 for electrons, against a measured 1.2 and 2.8 (Supardan and colleagues, 2019)."], "quench_ps": 13.8, "partly_crystallised": true, "density_g_cm3": 6.032, "optical_permittivity_zz": 4.066, "gap_ev": {"r2scan": 3.546, "hse06": 4.537, "dielectric_dependent_pbe0": 5.236, "dielectric_dependent_pbe0_with_vibrations": 5.1}, "cations": {"La": {"anions_around": 5.862, "median_bond_angstrom": 2.448}, "Sm": {"anions_around": 5.714, "median_bond_angstrom": 2.325}}, "largest_force_left_ev_angstrom": 0.047, "structure_from_learned_potential": {"lattice_angstrom": [[11.627, 0.0, 0.0], [0.0, 11.627, 0.0], [0.0, 0.0, 11.627]], "sites_fractional": [["O", 0.681, 0.4702, 0.1136], ["O", 0.3027, 0.402, 0.9879], ["Sm", 0.9412, 0.5826, 0.831], ["La", 0.2175, 0.942, 0.369], ["O", 0.8008, 0.2973, 0.2666], ["La", 0.8142, 0.6545, 0.4986], ["La", 0.3452, 0.3455, 0.8023], ["La", 0.1269, 0.7828, 0.6158], ["O", 0.5716, 0.9914, 0.6631], ["O", 0.8108, 0.727, 0.8613], ["O", 0.0279, 0.891, 0.7552], ["Sm", 0.1456, 0.4749, 0.064], ["O", 0.5092, 0.4367, 0.4838], ["La", 0.4687, 0.3559, 0.0917], ["La", 0.9157, 0.9845, 0.6041], ["La", 0.161, 0.2697, 0.2919], ["O", 0.3796, 0.057, 0.4405], ["O", 0.6535, 0.6219, 0.6536], ["O", 0.1226, 0.8077, 0.2534], ["La", 0.1818, 0.1839, 0.5806], ["La", 0.6672, 0.8135, 0.744], ["O", 0.5427, 0.1642, 0.1019], ["O", 0.4746, 0.5076, 0.2357], ["O", 0.7844, 0.4722, 0.8749], ["O", 0.1597, 0.3251, 0.7164], ["O", 0.3708, 0.1641, 0.6907], ["O", 0.1117, 0.6341, 0.7519], ["O", 0.8865, 0.7248, 0.3302], ["O", 0.8766, 0.2109, 0.9657], ["La", 0.4826, 0.238, 0.5276], ["O", 0.6684, 0.2432, 0.6444], ["O", 0.5827, 0.7175, 0.1084], ["O", 0.0614, 0.3022, 0.128], ["O", 0.1176, 0.0701, 0.2553], ["La", 0.1243, 0.4806, 0.6019], ["Sm", 0.2051, 0.8353, 0.0873], ["O", 0.203, 0.6575, 0.0292], ["O", 0.0439, 0.9003, 0.4633], ["O", 0.2897, 0.3211, 0.4856], ["La", 0.8686, 0.2628, 0.4612], ["Sm", 0.3978, 0.9477, 0.6065], ["O", 0.3324, 0.6332, 0.4196], ["O", 0.9757, 0.1722, 0.6236], ["La", 0.6238, 0.5691, 0.9403], ["La", 0.6486, 0.4354, 0.328], ["La", 0.651, 0.1149, 0.8016], ["O", 0.0527, 0.3243, 0.4529], ["O", 0.5887, 0.1718, 0.3698], ["Sm", 0.0323, 0.1285, 0.0616], ["La", 0.979, 0.2802, 0.8052], ["La", 0.1862, 0.9922, 0.8305], ["O", 0.3529, 0.9102, 0.1996], ["La", 0.715, 0.4325, 0.6826], ["La", 0.8803, 0.9071, 0.9392], ["La", 0.0692, 0.6258, 0.3064], ["O", 0.8738, 0.813, 0.1072], ["O", 0.1164, 0.1587, 0.8913], ["La", 0.4544, 0.6307, 0.583], ["O", 0.082, 0.9464, 0.0019], ["La", 0.6433, 0.9675, 0.4527], ["La", 0.864, 0.3837, 0.0729], ["O", 0.598, 0.9534, 0.2583], ["Sm", 0.4489, 0.0903, 0.2553], ["La", 0.7214, 0.1254, 0.1993], ["La", 0.3033, 0.6698, 0.8497], ["La", 0.488, 0.7233, 0.2912], ["O", 0.9301, 0.4605, 0.6849], ["O", 0.9567, 0.5472, 0.1568], ["O", 0.3254, 0.7795, 0.6742], ["La", 0.9399, 0.9166, 0.2773], ["O", 0.8818, 0.0405, 0.1302], ["La", 0.7806, 0.6665, 0.1732], ["O", 0.7691, 0.8417, 0.5632], ["O", 0.2108, 0.9822, 0.61], ["O", 0.6606, 0.6404, 0.3527], ["O", 0.3151, 0.8699, 0.9325], ["La", 0.507, 0.8738, 0.0205], ["O", 0.0172, 0.4461, 0.9305], ["O", 0.6494, 0.9458, 0.9181], ["O", 0.5303, 0.4014, 0.8792], ["O", 0.3646, 0.2679, 0.2471], ["O", 0.8024, 0.0085, 0.7649], ["O", 0.5109, 0.7223, 0.8631], ["O", 0.492, 0.8222, 0.4864], ["Sm", 0.3507, 0.456, 0.3611], ["O", 0.3327, 0.5194, 0.7044], ["O", 0.0309, 0.6319, 0.5053], ["O", 0.8253, 0.0543, 0.4044], ["O", 0.7769, 0.4453, 0.4847], ["O", 0.1926, 0.4709, 0.2542]]}, "structure_after_r2scan": {"lattice_angstrom": [[11.864, 0.218, -0.079], [0.218, 11.685, -0.222], [-0.079, -0.222, 11.813]], "sites_fractional": [["O", 0.7073, 0.4952, 0.1197], ["O", 0.2923, 0.3704, 0.9797], ["Sm", 0.9369, 0.5865, 0.8304], ["La", 0.2087, 0.9357, 0.3781], ["O", 0.7854, 0.2918, 0.2643], ["La", 0.8098, 0.6617, 0.4893], ["La", 0.3517, 0.347, 0.7965], ["La", 0.1247, 0.7745, 0.6183], ["O", 0.5793, 0.9953, 0.6686], ["O", 0.8332, 0.7566, 0.8352], ["O", 0.0298, 0.8902, 0.7515], ["Sm", 0.1479, 0.4724, 0.0563], ["O", 0.5111, 0.4423, 0.472], ["La", 0.446, 0.2994, 0.0823], ["La", 0.9205, 0.9905, 0.6122], ["La", 0.1593, 0.2718, 0.298], ["O", 0.357, 0.0616, 0.4523], ["O", 0.6541, 0.6328, 0.6285], ["O", 0.1187, 0.8049, 0.2515], ["La", 0.1897, 0.183, 0.5806], ["La", 0.6672, 0.8047, 0.7474], ["O", 0.533, 0.1115, 0.1084], ["O", 0.4821, 0.4522, 0.2044], ["O", 0.7512, 0.5134, 0.8621], ["O", 0.1622, 0.3247, 0.7181], ["O", 0.376, 0.1715, 0.6831], ["O", 0.1134, 0.6201, 0.7393], ["O", 0.8832, 0.7389, 0.3283], ["O", 0.8864, 0.2219, 0.9697], ["La", 0.4802, 0.2512, 0.525], ["O", 0.648, 0.2588, 0.6467], ["O", 0.5752, 0.7206, 0.1084], ["O", 0.0626, 0.3053, 0.1352], ["O", 0.1152, 0.0691, 0.2708], ["La", 0.0951, 0.4663, 0.5942], ["Sm", 0.2115, 0.826, 0.0888], ["O", 0.2186, 0.6495, 0.0113], ["O", 0.0462, 0.8954, 0.4703], ["O", 0.2821, 0.3377, 0.4818], ["La", 0.8667, 0.2628, 0.4567], ["Sm", 0.3989, 0.957, 0.6136], ["O", 0.3553, 0.6439, 0.3992], ["O", 0.9841, 0.1755, 0.6112], ["La", 0.5942, 0.5431, 0.9656], ["La", 0.6517, 0.4455, 0.316], ["La", 0.6497, 0.1294, 0.8011], ["O", 0.0396, 0.3303, 0.4438], ["O", 0.5793, 0.1564, 0.3808], ["Sm", 0.0311, 0.129, 0.0654], ["La", 0.9777, 0.2696, 0.8049], ["La", 0.1834, 0.9833, 0.8345], ["O", 0.353, 0.8947, 0.2155], ["La", 0.7095, 0.4457, 0.6728], ["La", 0.8779, 0.9211, 0.9353], ["La", 0.0614, 0.6286, 0.306], ["O", 0.8649, 0.8282, 0.1001], ["O", 0.1098, 0.15, 0.8899], ["La", 0.4611, 0.6341, 0.5693], ["O", 0.0848, 0.9407, 0.0034], ["La", 0.652, 0.9678, 0.47], ["La", 0.8726, 0.3855, 0.0864], ["O", 0.5984, 0.9314, 0.2798], ["Sm", 0.4387, 0.0688, 0.271], ["La", 0.7126, 0.1133, 0.2145], ["La", 0.3234, 0.6785, 0.841], ["La", 0.4945, 0.7537, 0.2948], ["O", 0.9184, 0.4518, 0.6891], ["O", 0.9566, 0.5572, 0.1574], ["O", 0.326, 0.777, 0.6695], ["La", 0.9422, 0.9218, 0.2745], ["O", 0.8776, 0.0537, 0.1381], ["La", 0.7775, 0.6834, 0.1694], ["O", 0.7769, 0.8468, 0.5728], ["O", 0.207, 0.9883, 0.6265], ["O", 0.664, 0.6447, 0.3466], ["O", 0.3271, 0.8747, 0.9389], ["La", 0.5198, 0.8814, 0.0148], ["O", 0.0011, 0.4434, 0.9343], ["O", 0.6617, 0.9481, 0.9077], ["O", 0.5295, 0.3474, 0.9078], ["O", 0.3504, 0.2446, 0.2472], ["O", 0.8243, 0.0646, 0.7731], ["O", 0.5234, 0.7221, 0.8694], ["O", 0.4986, 0.8321, 0.4924], ["Sm", 0.3564, 0.4582, 0.3439], ["O", 0.3982, 0.5242, 0.7292], ["O", 0.025, 0.6287, 0.5029], ["O", 0.8225, 0.0545, 0.4034], ["O", 0.7779, 0.4467, 0.4806], ["O", 0.1897, 0.4758, 0.2498]]}, "run_times": ["r²SCAN and HSE06 on the channel's crystal in our DFT code (8 atoms): 8 s on 16 vCPUs (Intel Xeon).", "melt, quench and vibrations of the glass with PET-MAD, 6 runs (90 atoms): 1,674 to 1,742 s each on 4 vCPUs (AMD EPYC).", "r²SCAN relaxation of the glass in our DFT code, 6 runs (90 atoms): 443 to 1,576 s each on 16 vCPUs (AMD EPYC, Intel Xeon).", "levels of the glass in our DFT code, once with HSE06 and twice with dielectric-dependent PBE0, 6 runs (90 atoms): 306 to 807 s each on 16 vCPUs (AMD EPYC, Intel Xeon).", "melt and quench of the insulator on the channel with PET-MAD, 10 runs (265 atoms): 685 to 6,556 s each on 16 vCPUs (AMD EPYC, Intel Xeon).", "r²SCAN relaxation of the stack in our DFT code, 10 runs (361 atoms): 287 to 1,884 s each on 16 vCPUs (AMD EPYC, Intel Xeon)."]}